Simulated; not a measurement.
{"formula": "MgRh2SnO6", "space_group": "R3", "property": "Bader charges", "method": {"name": "r²SCAN, with Bader's analysis of the density", "program": "our DFT code", "known_error": "In our tests on over 100 crystals, our DFT code's and VASP's mean charges of an element differed by 0.01 e in the median, and by about 0.3 e at most, in perchlorates, where our DFT code's match a calculation with all the electrons."}, "notes": ["A Bader charge is not an oxidation state: in a salt it's usually smaller, and in an alloy it also counts how the atoms share the space.", "Our own script averages the atoms' charges, and gives any maximum of the density on a bond between two like atoms of a non-metal or metalloid to those atoms.", "The values leave out spin–orbit coupling.", "The remaining notes are on the crystal's structure and ground state.", "In our tests on compounds of Rh, Ir, Pd, Pt or Au with oxygen or a halogen, the gap in r²SCAN was typically 30 to 50% narrower than HSE06's, which may itself be too wide."], "values": {"mean_charges_e": {"Mg": 1.77, "Rh": 1.34, "Sn": 2.53, "O": -1.16}, "mean_basin_volumes_Å3": {"Mg": 4.7, "Rh": 12.2, "Sn": 10.1, "O": 11.6}}, "structure": {"cell": {"a": 5.208, "c": 13.91}, "sites": [["Mg", "3a", 0, 0, 0], ["Rh", "3a", 0, 0, 0.2031], ["Rh", "3a", 0, 0, 0.7028], ["Sn", "3a", 0, 0, 0.5009], ["O", "9b", 0.0363, 0.6701, 0.2721], ["O", "9b", 0.0356, 0.3656, 0.7731]], "relaxed_in": "r²SCAN", "starting_structure": "a calculated one from the Alexandria database"}, "ground_state": {"method": "r²SCAN", "program": "our DFT code", "energy_above_hull_meV_per_atom": 19, "magnetic_order": "none"}, "repeats": [{"of": "Bader's analysis", "report": ["The program critic2 divided VASP's r²SCAN density of our DFT code's structure among the atoms by Bader's method.", "Bader charges, in e, as each element's mean: Mg +1.70, Rh +1.34, Sn +2.51 and O −1.15."]}], "run_times": {"this_property": ["Our DFT code, r²SCAN single point with Bader charges (10 atoms, 7×7×7 k-mesh): 15 s on 4 vCPUs (AMD EPYC)."]}}